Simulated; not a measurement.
{"formula": "NaCo(CO3)2", "space_group": "R-3", "property": "effective masses", "method": {"name": "r²SCAN+U without spin–orbit coupling or phonons, as the bare bands' conductivity masses, averaged over each edge's carriers at 300 K", "program": "The DFT code and BoltzTraP2 26.3.1"}, "notes": ["A carrier's mass is the harmonic mean over directions.", "The distance to the next band is the least at one k-point, among the states within 0.1 eV of the edge.", "A density-of-states mass is that of one band with both spins which would hold as many carriers.", "Values are capped at 50 mₑ. A heavier mass is only rough, and the interpolation's noise can make it far too light.", "These masses can depend strongly on the U, and with the same U two codes differed by a quarter in one of our tests. Real carriers in such a crystal may hop as small polarons, which are left out.", "Coordinates of k are in the reciprocal axes of the conventional cell.", "The remaining notes are on the crystal's structure and ground state.", "In a compound of low-spin Fe, Co or Ni without moments, the gap in r²SCAN+U can be too wide as well as too narrow."], "caution": "Some of these results are doubtful; see the notes after them.", "values": {"electron_mass_mₑ": 11, "electron_masses_by_direction_mₑ": {"in the ab plane": 8.0, "along c": "over 50"}, "electron_density_of_states_mass_mₑ": 24, "effective_density_of_conduction_states_at_300_K_per_cm3": 2.9e+21, "conduction_bottom_at": "zone-boundary point k = (0, 0.5, 1)", "distance_to_the_next_conduction_band_eV": 0.0, "distance_to_the_conduction_bottom_of_the_other_spin_eV": 0.0, "hole_mass_mₑ": 5.6, "hole_masses_by_direction_mₑ": {"in the ab plane": 4.0, "along c": 25}, "hole_density_of_states_mass_mₑ": 9.5, "effective_density_of_valence_states_at_300_K_per_cm3": 7.4e+20, "valence_top_at": "near k = (0.6, −0.32, 0.75)", "distance_to_the_next_valence_band_eV": 0.0, "distance_to_the_valence_top_of_the_other_spin_eV": 0.13}, "structure": {"cell": {"a": 4.596, "c": 15.892}, "sites": [["Na", "3a", 0, 0, 0], ["Co", "3b", 0, 0, 0.5], ["C", "6c", 0, 0, 0.2341], ["O", "18f", 0.0333, 0.2943, 0.2366]], "relaxed_in": "r²SCAN+U (U = 2.3 eV on Co)", "starting_structure": "a calculated one from the Alexandria database"}, "ground_state": {"method": "r²SCAN+U", "program": "dft", "energy_above_hull_meV_per_atom": 0, "magnetic_order": "none"}, "notes_on_the_results": {"notes": ["Electrons, whose edge lies at the zone-boundary point k = (0, 0.5, 1): 7.99 mₑ in the ab plane and 61 along c, with a harmonic mean of 11.2. Their density-of-states mass, that of one band with both spins which would hold as many carriers as all their valleys do, is 23.8 mₑ. At the edge's own wavevector, the next band of its spin lies 0.56 eV higher. Among the states within 0.1 eV of the edge, that vertical distance falls to zero. The other spin's edge lies at about the same level.", "The remaining notes are on the crystal's structure and ground state.", "It has no moments but a trace, of 0.07 μB. Its two spins still fill differently shaped orbitals. That is a mixture of low and high spin, which this method can give near a spin crossover, and which may not be real."], "on_the_method": {"known_error": "We have no test on bands as narrow as its electrons' and holes', whose masses depend strongly on the functional and the U, and whose real carriers often hop as small polarons."}}, "run_times": {"this_property": ["r²SCAN+U single point with band energies, 6 runs (10 atoms, 448 k-points, spin-polarised): from 9 s (bands at 2 k-points) to 41 s (bands at 320 k-points) on 16 vCPUs (Intel Xeon), summing to 1.9 min.", "BoltzTraP2, band interpolation and Boltzmann transport (10 atoms, 10 bands, 482 irreducible k-points): 20 s on 4 vCPUs (AMD EPYC).", "Together these used 32 vCPU-minutes."]}}